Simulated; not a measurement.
{"formula": "ScHfCo", "space_group": "C2/m", "property": "magnetic ordering temperature, exchange couplings and magnons", "method": {"name": "r²SCAN linear response, with a classical Monte Carlo", "program": "The DFT code and UppASD 6.0.2"}, "notes": ["The spins are turned slightly, with all the electrons free to relax, and the energy is mapped on E = −Σ J e·e over pairs of unit vectors, so a positive J favours parallel spins.", "The model leaves out anisotropy, which can hold a collinear order against a small gain.", "The Curie–Weiss temperature is much rougher than an ordering temperature, and can have the wrong sign where couplings compete.", "A coupling's neighbours are the number of such pairs that an atom of its first site has, on average.", "The values leave out spin–orbit coupling.", "The remaining notes are on the crystal's structure and ground state.", "r²SCAN puts the magnetic metals Cr, Fe and Co too low in energy beside many of their compounds, so one that has been made can seem unstable, most of all where that element is among its competing phases.", "r²SCAN can give a metal moments that are too large, or that the real one lacks, and can choose the wrong order."], "caution": "Some of these results are doubtful; see the notes after them.", "values": {"neel_temperature_K": null, "mean_field_temperature_K": null, "curie_weiss_temperature_K": 186, "model_keeps_the_order": false, "magnon_bandwidth_meV": null, "mean_spins_with_what_they_induce_μB": {"Co": 0.88}, "chief_couplings": [{"pair": "Co–Co", "distance_Å": 2.73, "neighbours": 1, "spins": "opposed", "J_meV": -1.6}, {"pair": "Co–Co", "distance_Å": 3.28, "neighbours": 2, "spins": "parallel", "J_meV": 28.0}, {"pair": "Co–Co", "distance_Å": 4.02, "neighbours": 2, "spins": "opposed", "J_meV": -12.1}, {"pair": "Co–Co", "distance_Å": 4.27, "neighbours": 2, "spins": "opposed", "J_meV": -2.2}, {"pair": "Co–Co", "distance_Å": 6.56, "neighbours": 2, "spins": "parallel", "J_meV": 4.3}, {"pair": "Co–Co", "distance_Å": 6.6, "neighbours": 1, "spins": "parallel", "J_meV": 11.4}, {"pair": "Co–Co", "distance_Å": 6.87, "neighbours": 1, "spins": "parallel", "J_meV": -2.0}]}, "structure": {"cell": {"a": 11.308, "b": 3.281, "c": 7.315, "beta": 124.47}, "sites": [["Sc", "4i", 0.0908, 0, 0.3839], ["Hf", "4i", 0.3393, 0, 0.9337], ["Co", "4i", 0.3683, 0, 0.3036]], "relaxed_in": "r²SCAN", "starting_structure": "a calculated one from the Alexandria database"}, "ground_state": {"method": "r²SCAN", "program": "dft", "energy_above_hull_meV_per_atom": 112, "magnetic_order": "antiferromagnetic"}, "notes_on_the_results": {"notes": ["In this calculation it is a metal. The moments on Sc (0.23 μB) and Hf (0.24 μB) count as induced, and not as spins. Induced moments are by Hirshfeld's partitioning.", "All of one atom's couplings add up to: Co +102 meV. In such a sum each counts as positive where it favours this order. The model fades them out between 12 and 24 Å, and each sum is of the faded ones, though the chief couplings are given whole. In the model, parallel spins lie 27 meV per spin above this order, with the structure held.", "Cooled in UppASD, the model ends in a spiral or canted state, 1.2 meV per spin below this order. That gain is 2.4% of the cooled state's energy. In that state the Co–Co pairs at 4.02 Å that are opposed in this order have a mean cosine of −0.82, and the Co–Co pairs at 9.37 Å that are opposed in this order have a mean cosine of +0.96.", "In a classical Monte Carlo (UppASD) the cooled state orders at 230 K, against 404 K in mean field. Since that state isn't the collinear order that was calculated, neither of its temperatures is given as a value. Couplings from small turns may not hold so far from the calculated order, so they suggest only that turning some spins would lower it. In one direction its order has next to no stiffness, since its layers or chains are hardly coupled or since couplings cancel, and a lone layer or chain of such spins never quite orders. So the Monte Carlo's figure is only an estimate: the temperature at which the order spreads across the finite sample that was simulated, or across one of its layers. Whether and where the real crystal orders would depend on its anisotropy and on quantum fluctuations, which are left out.", "The response is on a k-mesh of 400 points, with a smearing of 0.1 eV.", "A metal's distant couplings converge slowly. In our test on 142 metals of up to 16 atoms, by the force theorem, a k-mesh 1.5 times as fine, with the couplings faded out by 36 Å, changed the mean-field temperature by a median 1%. It changed those stiffnesses and magnon speeds that we would give as values by a median 3%, and one in ten by over 14%, and it reversed the order's stability against small turns in 9 of the metals."]}, "run_times": {"this_property": ["r²SCAN single point (12 atoms, 80 k-points, spin-polarised, light settings): 41 s on 4 vCPUs (Intel Xeon).", "r²SCAN single point with exchange couplings (12 atoms, 400 k-points, spin-polarised): 11 min on 16 vCPUs (Intel Xeon).", "UppASD, classical Heisenberg Monte Carlo temperature scan with the model's ground state (4 spins and 2,064 couplings per cell, supercells of some thousands of spins): 11 min on 2 vCPUs (AMD EPYC).", "Together these used 3.3 vCPU-hours."]}}